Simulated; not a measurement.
{"formula": "CoIr4Ga3", "space_group": "I4/mmm", "property": "relaxed structure and formation energy", "method": {"name": "r²SCAN", "program": "our DFT code", "known_error": "On magnetic metals in our tests, it missed measured formation enthalpies by 0.08 eV per atom and volumes by 2% on average. Its competing phases and elements may have used any of our builds. Put on one zero, their energies agreed within 0.13 meV per atom in nine of ten, but about one magnetic run in fifty ended in another state."}, "notes": ["A learned potential took the relaxation's first steps, and DFT finished it. No distortion of lower symmetry was looked for, except any that an order of spins or orbitals brings, so the crystal may be unstable against one.", "The values with spin–orbit coupling rest on a further run, with no atom moved and the spins started along c. All the others leave it out. In our tests on six compounds, our DFT code and VASP differed by 0.01 eV per atom on average in the coupling's effect on the formation energy.", "The hull is built from a list of measured and predicted phases of these elements, in the same method. Most of those were relaxed by a learned potential and then loosely by DFT, which in a few left the potential's cell as it was.", "In our tests the cohesive energies of 22 transition metals missed by 0.4 eV per atom on average, and a compound carries its elements' errors in proportion.", "The states at the Fermi level are averaged over about 0.1 eV.", "A label such as Ga1 counts that element's sites, in the structure's order.", "The formation energy is relative to ferromagnetic fcc Co (lower in r²SCAN than its usual form), fcc Ir and α-Ga.", "Our list of phases has no other structure of this formula, so none was compared.", "r²SCAN puts the magnetic metals Cr, Fe and Co too low in energy beside many of their compounds, so one that has been made can seem unstable, most of all where that element is among its competing phases. In our tests, the formation energies of CoSb, Co₂P, Zr₂Co, HfCo₂, FeGe, FeSi and Cr₃Si lay about 0.1 to 0.2 eV per atom above measured ones, but those of Pt's alloys with Cr or Fe (CrPt₃, FePt, FePt₃ and Fe₃Pt) lay about as far below.", "r²SCAN can give a metal moments that are too large, or that the real one lacks, and can choose the wrong order."], "values": {"formation_energy_eV_per_atom": -0.339, "energy_above_hull_meV_per_atom": 0, "cohesive_energy_eV_per_atom": 5.56, "band_gap_eV": 0.0, "states_at_fermi_level_per_eV_per_atom": 0.18, "unenhanced_sommerfeld_coefficient_mJ_per_K2_per_mol_of_atoms": 0.42, "density_g_per_cm3": 15.86, "volume_Å3_per_atom": 13.57, "magnetic_order": "ferromagnetic", "kind_of_order_is_decided_in_this_method": true, "net_moment_μB_per_formula_unit": 2.48, "formation_energy_with_spin_orbit_eV_per_atom": -0.313, "band_gap_with_spin_orbit_eV": 0.0, "states_at_fermi_level_with_spin_orbit_per_eV_per_atom": 0.2, "dimensions_of_bonding": 3, "is_polar": false, "nearest_neighbours_Å": {"Ir–Ga": 2.58, "Co–Ir": 2.61}, "neighbours": {"Co": "8 Ir at 2.61 Å and 6 Ga (2 at 2.96 and 4 at 3.01 Å)", "Ir": "6 Ga (2 at 2.58, 2 at 2.61 and 2 at 2.62 Å), 2 Co at 2.61 Å and 6 Ir (1 at 2.99, 4 at 3.01 and 1 at 3.02 Å)", "Ga1": "8 Ir at 2.61 Å, 4 Co at 3.01 Å and 2 Ga at 3.04 Å", "Ga2": "8 Ir (4 at 2.58 and 4 at 2.62 Å), 1 Co at 2.96 Å and 5 Ga (4 at 3.01 and 1 at 3.04 Å)"}, "lowest_mixture_of_other_formulas": [{"formula": "IrGa", "space_group": "C2/m", "share_of_atoms": 0.75, "formation_energy_eV_per_atom": -0.441, "structure_is_by_analogy": true}, {"formula": "Co", "share_of_atoms": 0.125}, {"formula": "Ir", "share_of_atoms": 0.125}], "energy_above_that_mixture_meV_per_atom": -9}, "structure": {"cell": {"a": 4.251, "c": 12.013}, "sites": [["Co", "2a", 0, 0, 0], ["Ir", "8g", 0, 0.5, 0.1256], ["Ga", "2b", 0, 0, 0.5], ["Ga", "4e", 0, 0, 0.2467]], "relaxed_in": "r²SCAN", "before_relaxation": {"source": "a calculated one from the Alexandria database", "space_group": "I4/mmm", "cell": {"a": 4.291, "c": 12.115}, "sites": [["Co", "2a", 0, 0, 0], ["Ir", "8g", 0, 0.5, 0.1246], ["Ga", "2b", 0, 0, 0.5], ["Ga", "4e", 0, 0, 0.2464]]}}, "notes_on_the_results": {"notes": ["The IrGa in the mixture lies 11 meV per atom below a measured form, which is in space group Pm-3m (COD 1523837).", "Its electrons could fill whole bands, but these overlap the next by at least 1.70 eV."]}, "run_times": {"relaxation_and_ground_state": ["The learned potential PET-OMat, first guess at the structure, which DFT may not use (8 atoms): 6 s on 4 vCPUs (Intel Xeon).", "Our DFT code, r²SCAN single point, 8 runs: from 6 s (8 atoms, 400 k-points, light settings) to 28 s (8 atoms, 800 k-points, spin-polarised) on 4 vCPUs, summing to 2.0 min.", "Our DFT code, r²SCAN single point, 5 runs (spin-polarised): from 10 s (16 atoms, 200 k-points, light settings) to 36 s (32 atoms, 196 k-points) on 16 vCPUs (AMD EPYC), summing to 1.7 min.", "Our DFT code, r²SCAN relaxation, 3 runs (spin-polarised): from 7 s (8 atoms, 400 k-points, 5 steps) to 55 s (32 atoms, 196 k-points, 4 steps) on 16 vCPUs (AMD EPYC), summing to 95 s.", "Our DFT code, r²SCAN single point with band energies (8 atoms, 784 k-points, bands at 184 k-points, spin-polarised): 11 s on 16 vCPUs (AMD EPYC).", "Our DFT code, r²SCAN single point with density of states (8 atoms, 243 k-points, 1,944-point k-mesh for the density of states, spin-polarised): 12 s on 16 vCPUs (AMD EPYC).", "Our DFT code, r²SCAN+SOC single point with density of states (8 atoms, 243 k-points, 1,944-point k-mesh for the density of states): 26 s on 16 vCPUs (AMD EPYC).", "Together these used 74 vCPU-minutes."]}}